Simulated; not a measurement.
{"formula": "La6GeSe5", "space_group": "C2/m", "property": "band gap", "method": {"name": "HSE06, without phonons or spin–orbit coupling", "program": "dft", "known_error": "In our tests HSE06 closed several narrow gaps, of up to 0.3 eV, and an optical one of 0.75 eV. A zero can also be false where the real crystal has a lower symmetry."}, "notes": ["The calculation keeps the crystal's symmetry, so it could miss a gap that needs orbitals or charges to order, or atoms to pair."], "structure": {"cell": {"a": 7.487, "b": 12.969, "c": 7.502, "beta": 109.44}, "sites": [["La", "4i", 0.2457, 0, 0.7541], ["La", "8j", 0.2457, 0.1637, 0.2459], ["Ge", "2a", 0, 0, 0], ["Se", "2d", 0, 0.5, 0.5], ["Se", "4g", 0, 0.3332, 0], ["Se", "4h", 0, 0.1677, 0.5]], "relaxed_in": "r²SCAN+rVV10", "starting_structure": "a calculated one from the Alexandria database"}, "values": {"band_gap_eV": 0.0}, "ground_state": {"method": "r²SCAN+rVV10", "program": "dft", "energy_above_hull_meV_per_atom": 0, "band_gap_eV": 0.0, "magnetic_order": "none"}, "run_times": {"this_property": ["HSE06 single point with band energies (12 atoms, 60 k-points, bands at 11 k-points): 42 s on 32 vCPUs (AMD EPYC)."]}}